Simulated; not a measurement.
{"formula": "RbSb(CO3)2", "space_group": "C2/c", "property": "orbital make-up of the electronic states", "method": {"name": "r²SCAN, with Löwdin's projections of the states", "program": "our DFT code", "known_error": "In our tests on 61 crystals, our DFT code and VASP agreed within 0.05 eV on a centre and 1 point on a share nine times in ten, but another choice of orbitals often changes a share by 10 to 60% of itself, and typically moves a centre by 0.1 eV, or by 0.3 for an early metal's d and 0.7 for a metal's p."}, "notes": ["Our DFT code projects the states on free atoms' orbitals, made orthogonal by Löwdin's method, and our own script averages over energy, so counts and shares are approximate.", "A shell's centre is the mean energy of the middle 80% of its filled states, over all its element's atoms, and its marks are the means around their 10% and 90% points. Its count includes its share of the bonds, so a formally empty shell has one too.", "What a shell has below the lowest energy that is counted, as in the 2s bands of N, O and F, is left out, so its count can be short.", "Energies are from the valence-band top, and states are counted down to −12 eV, or −17 for Rb 4p and Sb 5s. A shell may have gaps between its marks, so its centre is a mean and needn't be a level. Weight in a distant band can pull a mark far out, and the centre too.", "The shares of the highest filled and the lowest empty state are means over any states that are degenerate with them. Those within 0.3 eV can differ, since a flatter band nearby can outweigh that state.", "The rest of the states lies in shells that aren't named, such as most elements' outer s, or in no orbital, as between the atoms. Most metals' empty p shells aren't projected on, so their neighbours' counts and shares take in part of that weight.", "These states are calculated without spin–orbit coupling, which would split Rb 4p and Sb 5p.", "The remaining notes are on the crystal's structure and ground state.", "The gap in r²SCAN is typically 20 to 30% too narrow, by our tests."], "structure": {"cell": {"a": 9.204, "b": 10.148, "c": 7.465, "beta": 115}, "sites": [["Rb", "4e", 0, 0.1292, 0.25], ["Sb", "4e", 0, 0.5712, 0.25], ["C", "8f", 0.2155, 0.3918, 0.2818], ["O", "8f", 0.0719, 0.4076, 0.1278], ["O", "8f", 0.1986, 0.2044, 0.6991], ["O", "8f", 0.246, 0.4885, 0.4082]], "relaxed_in": "r²SCAN", "starting_structure": "a calculated one from the Alexandria database"}, "values": {"filled_shells": {"Rb 4p": {"electrons_per_atom": 6.0, "centre_eV": -8.7, "lower_mark_eV": -8.8, "upper_mark_eV": -8.3}, "Sb 5s": {"electrons_per_atom": 1.8, "centre_eV": -5.89, "lower_mark_eV": -9.4, "upper_mark_eV": -0.4}, "Sb 5p": {"electrons_per_atom": 1.4, "centre_eV": -3.56, "lower_mark_eV": -7.4, "upper_mark_eV": -0.6}, "C 2p": {"electrons_per_atom": 1.4, "centre_eV": -5.71, "lower_mark_eV": -7.1, "upper_mark_eV": -4.5}, "O 2p": {"electrons_per_atom": 4.8, "centre_eV": -3.1, "lower_mark_eV": -7.2, "upper_mark_eV": -0.5}}, "shares_within_0.3_eV_of_the_valence_band_top_percent": {"O 2p": 85, "Sb 5s": 9, "Sb 5p": 3, "the rest": 2}, "shares_within_0.3_eV_of_the_conduction_band_bottom_percent": {"Sb 5p": 63, "O 2p": 14, "C 2p": 8, "the rest": 14}, "shares_of_the_highest_filled_state_percent": {"O 2p": 81, "Sb 5s": 13, "Sb 5p": 3, "the rest": 2}, "shares_of_the_lowest_empty_state_percent": {"Sb 5p": 62, "O 2p": 13, "C 2p": 11, "the rest": 14}}, "ground_state": {"method": "r²SCAN", "program": "our DFT code", "energy_above_hull_meV_per_atom": 18, "magnetic_order": "none"}, "notes_on_the_results": {"notes": ["The highest energy at which Rb 4p holds most of the states is −8.56 eV, and the next band begins 0.20 eV above that."]}, "run_times": {"this_property": ["Our DFT code, r²SCAN single point with density of states (20 atoms, 4×4×4 k-mesh, 648-point k-mesh for the density of states): 47 s on 16 vCPUs (Intel Xeon)."]}}